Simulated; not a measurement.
{"property": "formation energy and charge levels of a defect in a 2D semiconductor or insulator", "host": "monolayer InSe (GaSe type)", "formula": "InSe", "defect": "Na on a site of In beside a vacancy on a site of Se", "symbol": "Na_In–v_Se", "series": ["Atoms on a site of In, beside a vacancy on a site of Se, in monolayer InSe, with what is put in changing", "Monolayers with Na on the site of a cation beside a vacancy on the site of an anion, with the host changing"], "method": "Plane-wave PAW DFT in our DFT code, on a free-standing monolayer that repeats only in its plane, with no symmetry and no vibrations. r²SCAN+rVV10 made 87 rough relaxations in a cell of 36 sites at one k-point, from different sites, remade bonds, random moves and net spins, and from the lowest neutral shapes among 120 relaxations in a learned potential. The search had no starts from the learned potential PET-MAD. In 3,051 other cases its starts gave a neutral form over 0.1 eV (4% of a typical gap) below the other first starts' in 1.0%, and such a form of another defect in 2.4%. That test covered only neutral states. r²SCAN+rVV10 relaxed the lowest few at each charge in the main cell of 144 sites at Γ, and HSE06, which has no dispersion here, relaxed the lowest few of those, and each charge's shape at the next. r²SCAN+rVV10 also tried HSE06's lowest. rev-vdW-DF2 relaxed only r²SCAN+rVV10's lowest, or failing that HSE06's. Each of these three functionals has its own lattice, which is held. Forces were brought under 0.025 eV/Å. The charges from −2 to +2 were tried. The screened hybrid is a single point on HSE06's structure. It is r²SCAN with a share of exact exchange that follows the sheet's calculated screening, from 14% at short range to 100% at long range. Spin–orbit coupling is only in the values that name it, which are single points with any moment along the normal. Each listed charge's lowest state in the main cell was tested by our DFT code's search for lower electronic states. A charged cell is corrected to a lone defect by our own form of the dielectric-slab correction (after Komsa and others, Phys. Rev. X 4, 031044), with r²SCAN+rVV10's static polarisabilities and the far atoms' potentials.", "lab_check_and_known_error": "This kind missed its lab check for levels, sites and ionisation energies, and passed it for the type of doping. The levels were measured by tunnelling in Mo and W dichalcogenides on substrates, while these sheets are free, and are themselves uncertain by 0.1 to 0.35 eV. With spin–orbit shifts added, HSE06's one-electron levels missed 21 measured depths by 0.30 eV on average (14% of the gap, against a mark of 10%), mostly by being shallower, and ordered 87% of clearly different pairs rightly. Its charge transition levels missed 12 by 0.29 eV (15%), the screened hybrid's by 0.27 (14%), and both ordered only 55% rightly. HSE06 had the measured type of doping in 24 of 26 cases, and the site, shape or spin in 10 of 14, some of them measured on thicker crystals, and two hosts' ionisation energies missed by 3% on average. Before doubtful measurements were set aside those were 25 of 29, 10 of 15 and, for three hosts, 6%. No formation energy was checked against a measurement. In r²SCAN+rVV10, and mostly in Mo and W dichalcogenides, a cell about twice as large moved formation energies and levels by 0.02 eV on average (under 1% of the mean energy or gap), though a shallow carrier's can move by 0.2. In that functional VASP repeated 49 formation energies to 0.02 eV on average (0.7% of their mean size), and 99 levels to under 0.01 eV (0.3% of the gap). In 59 cases from across this kind, a search with three times the starts found an HSE06 state that was over 0.1 eV lower (4% of a typical gap) at 10 of 195 charges, by up to 0.85 eV, though at none in a Mo or W dichalcogenide.", "definitions": "A defect counts as named while its guests stay near their sites and no other atom leaves its own by most of a bond. Other defects of the same atoms, such as swaps, weren't searched in full. Charge transition levels are thermodynamic, between the lowest shapes and spins found at each charge, and include the weakly screened energy of charging a sheet in vacuum. Of the band gaps, only the screened hybrid's and G₀W₀'s have that energy too, so a level just beyond another method's edge (a negative depth) can be inside a free sheet's gap. The screened hybrid's depths can be a few tenths of an eV too large, as its gap is mostly wider than G₀W₀'s and lacks spin–orbit coupling. A substrate or a dielectric would narrow the gap, and make donors and acceptors shallower. A carrier spreads over the cell if its mean weight on the outer half of the atoms is over 60% of that on all. A charge that is only such a carrier isn't counted, and a method that doesn't hold a charge has no value for its levels. A defect that is positive at mid-gap acts as a donor, and one that is negative as an acceptor, while a neutral one may still be a deep trap. There two charges are given where a level lies within 0.1 eV, and a neutral defect's spread carrier counts as given up. The screening length is 2π times the in-plane polarisability. One-electron levels are Kohn–Sham eigenvalues above that method's valence band, aligned by the far atoms with no charge correction. They're among the ten bands on either side of the last filled one, less those that spread over the cell. Without spin or spin–orbit coupling each holds two electrons. HSE06's solid reservoirs have r²SCAN+rVV10's cells, which are scaled to its own minimum unless they hold layers, chains or molecules. In a limit that is rich in one of the host's elements, the monolayer sets the other's, and no further compound is considered. A method in which the monolayer is unstable against its elements has no such limits. Heights count from the bent sheet, and nearest atoms are in Å from the defect's middle, with z along the normal. Moments are Hirshfeld's. A small v is a vacancy.", "notes": ["In HSE06 and r²SCAN+rVV10 neutral Na_In–v_Se is metastable, since the same atoms are lower as another defect, which is described at the end. No barrier between them was calculated, and no other neutral value is of that form.", "At the charge +2 the atoms ended in HSE06 as another defect than when neutral, or didn't settle, so the levels and the stable charges leave it out.", "In HSE06 the charge -2 is stable over less than 0.15 eV, which is within the method's error."], "host_values": {"lattice_constants_Å": {"HSE06": [4.039], "r²SCAN+rVV10": [4.007], "rev-vdW-DF2": [4.049]}, "bonds_in_HSE06_Å": {"In–Se": [2.65], "In–In": [2.8]}, "band_gap_eV": {"HSE06": 2.27, "screened hybrid": 3.18, "r²SCAN+rVV10": 2.07, "rev-vdW-DF2": 1.46, "r²SCAN+rVV10 with spin–orbit coupling": 2.05, "G₀W₀ from r²SCAN, on HSE06's structure": 3.02}, "valence_band_from_the_vacuum_eV": {"HSE06": -6.43, "screened hybrid": -6.95, "r²SCAN+rVV10": -6.27, "rev-vdW-DF2": -6.16, "r²SCAN+rVV10 with spin–orbit coupling": -6.24}, "static_screening_length_in_r²SCAN+rVV10_Å": 40.1, "carriers_trapped_by_the_perfect_sheet": {"about": "In the same cells and methods, the sheet with no defect was searched for a pair of holes or of electrons that traps itself, from joined atoms and broken bonds, and in HSE06 for a single carrier, from a few distortions. A positive depth means that they are lower trapped than in the band, and a negative one that the state is metastable. No barrier to trapping was calculated, and none of this was checked against a measurement.", "states": [{"carriers": "a hole", "structure_in_HSE06": "No bond is made or broken. The largest moment is 0.09 μB, on Se.", "transition": "(+1/0)", "above_the_valence_band_eV": {"HSE06": -0.24, "screened hybrid": 0.2}}, {"carriers": "two holes", "structure_in_HSE06": "One In lies 1.09 Å outwards from a site of In, with 3 Se at 2.52 Å. One In lies 1.09 Å outwards from a site of In, with 3 Se at 2.52 Å. Those two sites are 2.80 Å apart, one above the other.", "transition": "(+2/0)", "above_the_valence_band_eV": {"HSE06": -0.41, "screened hybrid": -0.05, "r²SCAN+rVV10": -0.74}}]}, "formation_energy_eV_per_formula_unit": {"HSE06": -1.29, "r²SCAN+rVV10": -1.2, "rev-vdW-DF2": -0.89}}, "formation_energy_when_neutral_eV": {"caution": "Some of these results are doubtful; see the notes after them.", "from bcc Na, solid In (I4/mmm) and solid Se (P3_121)": {"HSE06": 2.21, "r²SCAN+rVV10": 2.06, "rev-vdW-DF2": 1.6}, "on the two limits": "They are lower bounds, since a guest's own compounds with the host's elements may form first, which can raise them by several eV.", "In-rich, with Na from bcc Na": {"HSE06": 0.91, "r²SCAN+rVV10": 0.86, "rev-vdW-DF2": 0.71}, "Se-rich, with Na from bcc Na": {"HSE06": 0.91, "r²SCAN+rVV10": 0.86, "rev-vdW-DF2": 0.71}, "notes_on_the_results": {"caution": ["At the charge 0 the same atoms were 0.1 eV lower as another defect, in HSE06, which isn't counted."]}}, "energy_to_part_it_into_its_two_neutral_defects_eV": {"HSE06": 1.21, "r²SCAN+rVV10": 1.31, "rev-vdW-DF2": 1.12}, "charge_with_the_Fermi_level_at_mid_gap": {"HSE06": "0", "screened hybrid": "0", "r²SCAN+rVV10": "0", "rev-vdW-DF2": "0"}, "charges_stable_within_the_gap": {"HSE06": [1, 0, -1, -2], "screened hybrid": [1, 0, -1, -2]}, "charge_transition_levels": [{"transition": "(+1/0)", "caution": "Some of these results are doubtful; see the notes after them.", "from_the_vacuum_eV": {"HSE06": -6.05, "screened hybrid": -6.12, "r²SCAN+rVV10": -6.11, "rev-vdW-DF2": -6.12, "r²SCAN+rVV10 with spin–orbit coupling": -6.1}, "above_the_valence_band_eV": {"HSE06": 0.38, "screened hybrid": 0.83, "r²SCAN+rVV10": 0.16, "rev-vdW-DF2": 0.03, "r²SCAN+rVV10 with spin–orbit coupling": 0.14}, "below_the_conduction_band_eV": {"HSE06": 1.89, "screened hybrid": 2.35, "r²SCAN+rVV10": 1.91, "rev-vdW-DF2": 1.43, "r²SCAN+rVV10 with spin–orbit coupling": 1.91}, "notes_on_the_results": {"caution": ["At the charge +1 the same atoms were 0.3 eV lower as another defect, in HSE06, which isn't counted. At the charge 0 the same atoms were 0.1 eV lower as another defect, in HSE06, which isn't counted."]}}, {"transition": "(0/-1)", "caution": "Some of these results are doubtful; see the notes after them.", "from_the_vacuum_eV": {"HSE06": -4.45, "screened hybrid": -4.58, "r²SCAN+rVV10": -4.42, "rev-vdW-DF2": -4.5, "r²SCAN+rVV10 with spin–orbit coupling": -4.42}, "above_the_valence_band_eV": {"HSE06": 1.99, "screened hybrid": 2.37, "r²SCAN+rVV10": 1.85, "rev-vdW-DF2": 1.66, "r²SCAN+rVV10 with spin–orbit coupling": 1.82}, "below_the_conduction_band_eV": {"HSE06": 0.28, "screened hybrid": 0.81, "r²SCAN+rVV10": 0.22, "rev-vdW-DF2": -0.2, "r²SCAN+rVV10 with spin–orbit coupling": 0.23}, "notes_on_the_results": {"caution": ["At the charge 0 the same atoms were 0.1 eV lower as another defect, in HSE06, which isn't counted."]}}, {"transition": "(-1/-2)", "from_the_vacuum_eV": {"HSE06": -4.2, "screened hybrid": -4.23, "r²SCAN+rVV10": -4.22, "rev-vdW-DF2": -4.39, "r²SCAN+rVV10 with spin–orbit coupling": -4.22}, "above_the_valence_band_eV": {"HSE06": 2.23, "screened hybrid": 2.71, "r²SCAN+rVV10": 2.04, "rev-vdW-DF2": 1.77, "r²SCAN+rVV10 with spin–orbit coupling": 2.02}, "below_the_conduction_band_eV": {"HSE06": 0.03, "screened hybrid": 0.46, "r²SCAN+rVV10": 0.03, "rev-vdW-DF2": -0.3, "r²SCAN+rVV10 with spin–orbit coupling": 0.03}}], "agreement_of_the_methods": "HSE06, r²SCAN+rVV10 and rev-vdW-DF2 agree on the sign of the formation energy from the elements, and span 0.61 eV, or 28% of the largest. HSE06, screened hybrid, r²SCAN+rVV10 and rev-vdW-DF2 agree on its charge at mid-gap. From the vacuum, the 4 functionals' (+1/0) levels span 0.07 eV, or 3% of HSE06's gap. From the vacuum, the 4 functionals' (0/-1) levels span 0.16 eV, or 7% of HSE06's gap. From the vacuum, the 4 functionals' (-1/-2) levels span 0.19 eV, or 8% of HSE06's gap.", "states": [{"charge": 1, "method": "HSE06", "net_spin_μB": 1, "structure": "One Se lies 1.42 Å inwards and 0.72 Å sideways from a site of Se, with 3 In at 2.70, 2.75 and 2.84 Å and 1 Na at 2.85 Å. One Na lies 2.04 Å outwards and 0.17 Å sideways from a site of In, with 2 Se at 2.75 and 2.85 Å. From it, that site's other neighbours are 1 In at 4.78 Å. A site of Se is empty, and around it In–In is 3.65 Å, against 4.04 Å in the perfect sheet. The sheet bends by 0.4 Å across the cell.", "largest_moments_μB": ["In 0.25", "In 0.23", "In 0.08", "In 0.07"], "Bader_charges_e": ["Se -0.96", "Na +0.88"], "one_electron_levels_in_the_gap_eV": {"HSE06": ["0.41: up, filled, 62% on In, 35% on Se", "2.24: up, empty, 59% on In, 39% on Se", "1.23: down, empty, 65% on In, 31% on Se"], "r²SCAN+rVV10 with spin–orbit coupling": ["0.05 (×2): filled", "0.20: filled", "0.75: empty", "1.93: empty", "2.00 (×2): empty"]}, "charge_correction_eV": 0.75, "nearest_atoms": ["Se 0.71 -0.89 1.11", "Na -0.64 0.05 3.43", "In -2.54 3.47 1.42", "In 1.11 3.49 1.27", "In -0.33 -0.36 -1.32", "Se -2.91 -1.44 2.97", "In 3.30 0.03 0.89", "In 1.20 -3.69 0.96", "Se 5.11 -1.22 2.38", "Se 3.12 2.16 2.43", "Se -4.54 2.28 2.73", "Se 3.22 -4.62 2.41", "Se -0.59 -4.73 2.58", "In -4.71 -0.15 1.66", "Se 1.30 5.72 2.66", "In -2.76 -3.60 1.56", "Se -2.67 5.76 2.71"]}, {"charge": 0, "method": "HSE06", "net_spin_μB": 0, "structure": "One Se lies 1.19 Å from the sheet's middle plane, in a hollow, with 3 In at 2.71, 2.75 and 2.81 Å and 1 Na at 2.87 Å. One Na lies 0.37 Å beyond the sheet's outer plane of atoms, bridging two atoms, with 2 Se at 2.80 and 2.87 Å and 2 In at 3.53 and 3.67 Å. A site of In is empty, and around it In–Se is 5.11 Å, against 4.68 Å in the perfect sheet. A site of Se is empty, and around it In–In is 3.10 Å, against 4.04 Å in the perfect sheet. A site of Se is empty, and around it In–In is 4.24 Å, against 4.04 Å in the perfect sheet. Of the host's atoms, these have drawn together: In–In from 4.04 to 3.10 Å. The sheet bends by 0.3 Å across the cell.", "Bader_charges_e": ["Se -0.95", "Na +0.86"], "one_electron_levels_in_the_gap_eV": {"HSE06": ["0.07: filled, 67% on Se, 33% on In", "0.41: filled, 55% on In, 41% on Se"], "r²SCAN+rVV10 with spin–orbit coupling": ["0.08 (×2): filled", "0.34 (×2): filled"]}, "nearest_atoms": ["Se 0.72 -1.00 1.08", "Na -0.81 0.46 3.03", "In -2.21 3.31 1.50", "In 0.88 3.29 1.43", "In -0.28 -0.41 -1.37", "In 3.30 -0.06 0.91", "Se -2.80 -1.51 2.94", "In 1.24 -3.76 0.96", "Se 3.10 2.05 2.47", "Se -4.40 2.18 2.72", "Se 5.14 -1.31 2.38", "Se 3.26 -4.71 2.41", "Se -0.54 -4.84 2.58", "In -4.62 -0.24 1.64", "Se 1.33 5.63 2.66", "In -2.69 -3.68 1.55", "Se -2.60 5.66 2.70"], "next_states_found": [{"higher_by_eV": {"HSE06": 0.24}, "net_spin_μB": 0, "structure": "One Na lies 0.42 Å beyond the sheet's outer plane of atoms, bridging two atoms, with 2 Se at 2.78 Å and 2 In at 3.60 Å. A site of In is empty, and around it Se–Se is 4.17 Å, against 4.04 Å in the perfect sheet. A site of Se is empty, and around it In–In is 3.07 Å, against 4.04 Å in the perfect sheet. The two sites are 2.64 Å apart. Of the host's atoms, these have drawn together: In–In from 4.04 to 3.07 Å."}]}, {"charge": -1, "method": "HSE06", "net_spin_μB": 1, "structure": "One Na lies 0.76 Å outwards and 0.41 Å sideways from a site of In, with 2 Se at 2.77 Å and 2 In at 3.52 Å. From it, that site's other neighbours are 1 In at 3.72 Å. A site of Se is empty, and around it In–In is 3.09 Å, against 4.04 Å in the perfect sheet. The two sites are 2.64 Å apart. Of the host's atoms, these have drawn together: In–In from 4.04 to 3.09 Å.", "largest_moments_μB": ["In 0.44", "Se 0.14", "Se 0.12", "Se 0.12", "Na 0.05"], "Bader_charges_e": ["Na +0.82"], "one_electron_levels_in_the_gap_eV": {"HSE06": ["0.04: up, filled, 64% on Se, 35% on In", "0.12: up, filled, 67% on Se, 33% on In", "0.38: up, filled, 50% on In, 45% on Se, 5% on Na", "0.64: up, filled, 51% on In, 45% on Se", "0.06: down, filled, 65% on Se, 34% on In", "0.13: down, filled, 67% on Se, 33% on In", "0.50: down, filled, 57% on In, 38% on Se", "1.86: down, empty, 50% on In, 44% on Se, 7% on Na"], "r²SCAN+rVV10 with spin–orbit coupling": ["0.04 (×2): filled", "0.08: filled", "0.14 (×2): filled", "0.33: filled", "0.44: filled", "0.58: filled", "1.42: empty"]}, "charge_correction_eV": 0.66, "nearest_atoms": ["Na 0.00 -0.96 2.15", "In -1.54 2.09 1.33", "In 1.54 2.09 1.33", "Se 2.14 -2.61 2.80", "Se -2.14 -2.61 2.80", "In 0.00 -1.27 -1.55", "Se 3.75 1.00 2.54", "Se -3.75 1.00 2.54", "In 3.96 -1.41 1.45", "In -3.96 -1.41 1.45", "Se -1.95 4.44 2.57", "Se 1.95 4.44 2.57", "In -2.01 -4.82 1.50", "In 2.01 -4.82 1.50"]}, {"charge": -2, "method": "HSE06", "net_spin_μB": 0, "structure": "One Na lies 0.66 Å outwards and 0.27 Å sideways from a site of In, with 2 Se at 2.80 Å and 3 In at 3.18 and 3.60 (×2) Å. A site of Se is empty, and around it In–In is 3.02 Å, against 4.04 Å in the perfect sheet. The two sites are 2.64 Å apart. Of the host's atoms, these have drawn together: In–In from 4.04 to 3.02 Å.", "Bader_charges_e": ["Na +0.82"], "one_electron_levels_in_the_gap_eV": {"HSE06": ["0.08 (×2): filled, 64% on Se, 36% on In", "0.14: filled, 63% on Se, 36% on In", "0.25: filled, 66% on Se, 34% on In", "0.59: filled, 51% on In, 43% on Se, 6% on Na", "0.89: filled, 51% on In, 45% on Se"], "r²SCAN+rVV10 with spin–orbit coupling": ["0.04 (×2): filled", "0.07 (×2): filled", "0.12 (×2): filled", "0.16 (×2): filled", "0.27 (×2): filled", "0.56 (×2): filled", "0.86 (×2): filled"]}, "charge_correction_eV": 2.7, "nearest_atoms": ["Na 0.00 -1.03 2.08", "In -1.51 2.13 1.29", "In 1.52 2.14 1.29", "In 0.00 -1.09 -1.10", "Se 2.19 -2.57 2.90", "Se -2.19 -2.57 2.90", "Se 3.73 1.07 2.52", "Se -3.73 1.07 2.52", "In 3.92 -1.35 1.43", "In -3.92 -1.36 1.43", "In 2.02 -4.72 1.50", "In -2.01 -4.72 1.50", "Se -1.95 4.50 2.54", "Se 1.96 4.50 2.54"]}], "lowest_neutral_shapes_of_the_search": [{"method": "r²SCAN+rVV10, roughly, in the small cell", "above_the_lowest_eV": 0.0, "net_spin_μB": 0, "structure": "One Se lies 1.33 Å inwards and 0.74 Å sideways from a site of Se, with 3 In at 2.72, 2.74 and 2.84 Å and 1 Na at 2.89 Å. One Na lies 0.31 Å beyond the sheet's outer plane of atoms, bridging two atoms, with 2 Se at 2.79 and 2.89 Å and 2 In at 3.44 and 3.69 Å. A site of In is empty, and around it In–Se is 4.99 Å, against 4.67 Å in the perfect sheet. A site of Se is empty, and around it In–In is 3.07 Å, against 4.01 Å in the perfect sheet. Of the host's atoms, these have drawn together: In–In from 4.01 to 3.07 Å. The sheet bends by 0.1 Å across the cell."}, {"method": "r²SCAN+rVV10, roughly, in the small cell", "above_the_lowest_eV": 0.33, "net_spin_μB": 0, "structure": "One Na lies 0.89 Å outwards and 0.27 Å sideways from a site of In, with 2 Se at 2.75 Å and 1 In at 3.18 Å. A site of Se is empty, and around it In–In is 4.67 Å, against 4.01 Å in the perfect sheet. The two sites are 2.65 Å apart."}, {"method": "r²SCAN+rVV10, roughly, in the small cell", "above_the_lowest_eV": 0.36, "net_spin_μB": 0, "structure": "One Na lies 0.59 Å beyond the sheet's outer plane of atoms, bridging two atoms, with 2 Se at 2.78 Å and 2 In at 3.49 and 3.61 Å. A site of In is empty, and around it Se–Se is 3.95 Å, against 4.01 Å in the perfect sheet. A site of Se is empty, and around it In–In is 3.03 Å, against 4.01 Å in the perfect sheet. The two sites are 2.64 Å apart. Of the host's atoms, these have drawn together: In–In from 4.01 to 3.03 Å."}], "the_same_neutral_atoms_as_another_defect": {"lower_by_eV": {"HSE06": 0.08, "r²SCAN+rVV10": 0.08}, "method": "HSE06", "net_spin_μB": 0, "structure": "One Se lies 1.29 Å from the sheet's middle plane, in a hollow, with 3 In at 2.69, 2.73 and 2.76 Å. One Na lies 1.76 Å beyond the sheet's outer plane of atoms, in a hollow, with 3 Se at 2.82 and 2.96 (×2) Å. A site of In is empty, and around it In–Se is 4.88 Å, against 4.68 Å in the perfect sheet. A site of Se is empty, and around it In–In is 3.00 Å, against 4.04 Å in the perfect sheet. A site of Se is empty, and around it In–In is 4.11 Å, against 4.04 Å in the perfect sheet. Of the host's atoms, these have drawn together: In–In from 4.04 to 3.00 Å. The sheet bends by 0.3 Å across the cell."}, "run_times": ["r²SCAN+rVV10 single point in our DFT code (36 atoms): 12 s on 4 vCPUs (AMD EPYC).", "r²SCAN+rVV10 rough relaxations of the search, up to eight in turn, in our DFT code, 17 runs (35 atoms): 66 to 3,422 s each on 4 vCPUs (AMD EPYC 9755).", "relaxations with a learned potential, and not DFT (35 atoms): 9 s on one shared H100.", "r²SCAN+rVV10 single point in our DFT code, 7 runs (143 to 144 atoms): 79 to 321 s each on 16 vCPUs (AMD EPYC, AMD EPYC 9755).", "r²SCAN+rVV10 relaxation in our DFT code, 15 runs (143 atoms): 295 to 2,334 s each on 16 vCPUs (AMD EPYC 9755, Intel Xeon 6975P-C).", "HSE06 single point in our DFT code (144 atoms): 15 s on one H200.", "HSE06 relaxation in our DFT code, 21 runs (143 atoms): 15 to 53 s each on one H100.", "r²SCAN+rVV10 search for a lower electronic state in our DFT code, in which at least one calculation stopped for want of memory, 3 runs (143 atoms): 375 to 448 s each on 16 vCPUs (AMD EPYC 9755).", "r²SCAN+rVV10 search for a lower electronic state in our DFT code, 3 runs (143 atoms): 16 to 22 s each on one H100.", "HSE06 search for a lower electronic state in our DFT code, 6 runs (143 atoms): 46 to 76 s each on one H100.", "r²SCAN+rVV10 search for a lower electronic state in our DFT code, 3 runs (143 atoms): 462 to 1,103 s each on 16 vCPUs (AMD EPYC 9755).", "screened hybrid single point in our DFT code (144 atoms): 53 s on one H200.", "screened hybrid single point with a search for a lower electronic state in our DFT code, 5 runs (143 atoms): 73 to 164 s each on one H100.", "rev-vdW-DF2 single point in our DFT code (144 atoms): 48 s on 16 vCPUs (AMD EPYC).", "rev-vdW-DF2 relaxation with a search for a lower electronic state in our DFT code, 5 runs (143 atoms): 181 to 890 s each on 16 vCPUs (AMD EPYC 9755).", "r²SCAN+rVV10 spin–orbit single point in our DFT code (144 atoms): 18 s on one H200.", "r²SCAN+rVV10 spin–orbit single point with a search for a lower electronic state in our DFT code, 5 runs (143 atoms): 17 to 62 s each on one H100."]}